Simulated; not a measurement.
{"formula": "MgSi", "space_group": "P-1", "property": "plasma frequency and Fermi velocity", "method": {"name": "r²SCAN", "program": "The DFT code and BoltzTraP2 26.3.1", "known_error": "In our tests on 28 metals, its plasma frequencies missed the measured ones by 13% in the median and were mostly too high, most of all in the magnets Fe and FeSn, at 1.7 and 2.6 times the measured."}, "notes": ["BoltzTraP2 interpolated the bands from 1366 irreducible k-points. The sums over the Fermi surface are at 300 K, without spin–orbit coupling. The plasma frequency is Drude's, unscreened. All electrons are taken to have one mean free path λ, which isn't calculated. Correlations that make electrons heavier are left out."], "caution": "The crystal's structure or ground state is in some doubt; see the notes after the results.", "structure": {"cell": {"a": 4.318, "b": 6.26, "c": 8.928, "alpha": 76.51, "beta": 89.85, "gamma": 74.04}, "sites": [["Mg", "2i", 0.0818, 0.4183, 0.3313], ["Mg", "2i", 0.1676, 0.2138, 0.0105], ["Mg", "2i", 0.2671, 0.0078, 0.6677], ["Si", "2i", 0.3157, 0.788, 0.1972], ["Si", "2i", 0.3576, 0.7055, 0.4724], ["Si", "2i", 0.4214, 0.5722, 0.8657]], "relaxed_in": "r²SCAN", "starting_structure": "a calculated one from the Alexandria database"}, "values": {"plasma_frequency_eV": 3.61, "rms_fermi_velocity_1e5_m_per_s": 6.29, "resistivity_times_mean_free_path_1e-16_ohm_m2": 25.6, "lowest_plasma_frequency_eV": 2.77, "highest_plasma_frequency_eV": 4.58, "resistivity_times_mean_free_path_along_best_axis_1e-16_ohm_m2": 17.9, "resistivity_times_mean_free_path_along_worst_axis_1e-16_ohm_m2": 35.8}, "ground_state": {"method": "r²SCAN", "program": "dft", "energy_above_hull_meV_per_atom": 148, "magnetic_order": "none"}, "notes_on_the_results": {"notes": ["The plasma frequency is 4.58 eV at 8° from [1−10], 3.23 at 15° from [110] and 2.77 at 6° from the normal to the ab plane, with a root mean square of 3.61. On their own k-mesh, these sums have 0.24 states per eV and atom at the Fermi level.", "The resistivity times λ is 17.9 × 10⁻¹⁶ Ω m² at 11° from [1−10], 30.3 at 19° from [110] and 35.8 at 16° from the normal to the ab plane, with a harmonic mean of 25.6.", "The remaining notes are on the crystal's structure and ground state.", "Another structure of this formula, one built by analogy with a form of SrSi, in space group Pnma, lies 33 meV per atom below the crystal."]}, "run_times": {"this_property": ["r²SCAN single point with band energies, 5 runs (12 atoms, 216 k-points): from 9 s (bands at 320 k-points) to 41 s (bands at 1,366 k-points) on 16 vCPUs, summing to 1.9 min.", "BoltzTraP2, band interpolation and Boltzmann transport, 3 runs (12 atoms, 5 bands): from 5 s (190 irreducible k-points) to 13 s (1,366 irreducible k-points) on 4 vCPUs (AMD EPYC), summing to 24 s.", "Together these used 32 vCPU-minutes."]}}